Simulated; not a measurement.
{"formula": "W3MoS8", "space_group": "P-6m2", "property": "second-order optical susceptibility", "method": {"name": "r²SCAN perturbation theory to third order, for the electrons at low frequency with the ions held, on the structure from r²SCAN+rVV10", "program": "The DFT code, with our own scripts for the figures over directions", "known_error": "In our tests on CdTe, ZnGeP₂, GaAs and ZnO, whose gaps in r²SCAN are under 1.5 eV, the largest entries were 1.2, 1.2, 1.35 and 3.2 times those measured with infrared light (ZnO's by Zu et al., arXiv:2304.14532), and a smaller entry was far rougher."}, "notes": ["The response has local fields but no excitons, and keeps r²SCAN's own gap, which is about 1.2 eV on its k-mesh, though a mesh can miss the band edges.", "d is half of χ⁽²⁾, in Voigt's notation with x along a and z along c. Symmetry, and Kleinman's at low frequency, gives the entries that aren't listed, and all change sign in the inverted crystal.", "A powder's d is Kurtz and Perry's root mean square over orientations, which ignores phase matching. The largest d is a size, without its sign.", "A direction in square brackets is a lattice vector's.", "The values leave out spin–orbit coupling."], "caution": "The crystal's structure or ground state is in some doubt; see the notes after the results.", "structure": {"cell": {"a": 3.171, "c": 24.954}, "sites": [["W", "1a", 0, 0, 0], ["W", "2h", "1/3", "2/3", 0.2503], ["Mo", "1b", 0, 0, 0.5], ["S", "2g", 0, 0, 0.1876], ["S", "2g", 0, 0, 0.3129], ["S", "2h", "1/3", "2/3", 0.0626], ["S", "2h", "1/3", "2/3", 0.4376]], "relaxed_in": "r²SCAN+rVV10", "starting_structure": "a calculated one from the Alexandria database"}, "values": {"powder_d_pm_per_V": 3.47, "largest_d_with_pump_and_harmonic_polarised_alike_pm_per_V": 5.02, "light_polarised_for_that_d": "along [1 −1 0]", "d_pm_per_V": {"d22": 5.02}, "refractive_indices_for_light_polarised": {"across c": 3.682, "along c": 2.349}, "miller_ratio_pm_per_V": 0.004}, "ground_state": {"method": "r²SCAN+rVV10", "program": "dft", "energy_above_hull_meV_per_atom": 0, "magnetic_order": "none"}, "notes_on_the_results": {"notes": ["Miller's ratio is the powder's d over the cube of the mean linear susceptibility. The run bounds its own numerical error at 0.02 pm/V in an entry of d.", "The remaining notes are on the crystal's structure and ground state.", "The crystal's relaxation began in space group P3m1 with 12 atoms in the primitive cell, and ended within 0.03 Å of the higher symmetry of space group P-6m2.", "At its size, the gap in r²SCAN+rVV10 is typically 20 to 40% too narrow, by our tests, and can be under half the real one."]}, "run_times": {"this_property": ["r²SCAN DFPT Raman tensors and χ⁽²⁾ with their ground state (12 atoms, 49 k-points, 288-point k-mesh for the density and further k-points of its own for the field's response): 90 s on 16 vCPUs (AMD EPYC)."]}}